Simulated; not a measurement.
{"formula": "C13H11Cl2NO2S", "space_group": "P-1", "property": "band gap", "method": {"name": "HSE06, without phonons or spin–orbit coupling, but for the values that name the coupling", "program": "dft", "known_error": "In our tests on crystals of molecules or rare-gas atoms, HSE06's gap was 2 to 4.6 eV narrower than our G₀W₀'s and 3.8 narrower than one measured band gap, though 0.3 above one edge of absorption."}, "notes": ["Coordinates of k are in the reciprocal axes of the conventional cell."], "structure": {"cell": {"a": 8.004, "b": 7.899, "c": 10.635, "alpha": 94.51, "beta": 97.1, "gamma": 106.05}, "sites": [["C", "2i", 0.0503, 0.2869, 0.048], ["C", "2i", 0.0639, 0.4537, 0.2469], ["C", "2i", 0.1173, 0.5725, 0.7777], ["C", "2i", 0.13, 0.7408, 0.9769], ["C", "2i", 0.1501, 0.3852, 0.1594], ["C", "2i", 0.2188, 0.6708, 0.8912], ["C", "2i", 0.2581, 0.0948, 0.3566], ["C", "2i", 0.2682, 0.9278, 0.313], ["C", "2i", 0.4169, 0.9618, 0.6531], ["C", "2i", 0.4129, 0.7028, 0.9278], ["C", "2i", 0.4254, 0.7937, 0.6079], ["C", "2i", 0.4104, 0.2325, 0.3972], ["C", "2i", 0.431, 0.8984, 0.3088], ["H", "2i", 0.1386, 0.5268, 0.336], ["H", "2i", 0.1321, 0.1178, 0.3627], ["H", "2i", 0.1636, 0.6875, 0.5289], ["H", "2i", 0.1487, 0.8197, 0.284], ["H", "2i", 0.2036, 0.819, 0.0647], ["H", "2i", 0.2909, 0.4061, 0.1786], ["H", "2i", 0.4045, 0.3619, 0.4346], ["H", "2i", 0.4437, 0.5778, 0.9368], ["H", "2i", 0.4426, 0.7688, 0.2772], ["H", "2i", 0.4582, 0.7866, 0.0189], ["H", "2i", 0.4884, 0.7672, 0.8572], ["O", "2i", 0.074, 0.3535, 0.5724], ["O", "2i", 0.3697, 0.4491, 0.706], ["N", "2i", 0.2717, 0.6512, 0.5643], ["S", "2i", 0.2123, 0.4881, 0.6541], ["Cl", "2i", 0.1501, 0.1952, 0.9363], ["Cl", "2i", 0.2142, 0.9966, 0.6611]], "relaxed_in": "r²SCAN+rVV10", "starting_structure": "a measured one from the Crystallography Open Database"}, "values": {"band_gap_eV": 4.27, "gap_type": "indirect", "valence_top_at": "zone-boundary point k = (0.5, 0, 0)", "conduction_bottom_at": "zone-boundary point k = (−0.5, 0.5, 0.5)", "least_direct_gap_eV": 4.31, "least_direct_gap_at": "zone-boundary point k = (−0.5, 0.5, 0.5)", "band_gap_with_spin_orbit_eV": 4.27}, "ground_state": {"method": "r²SCAN+rVV10", "program": "dft", "energy_above_hull_meV_per_atom": 275, "band_gap_eV": 3.5, "magnetic_order": "none"}, "notes_on_the_results": {"notes": ["Spin–orbit coupling doesn't change the gap in r²SCAN on this structure, and so is taken not to change HSE06's.", "The remaining notes are on the crystal's structure and ground state.", "Its volume ends 6% smaller than in the measured structure from which it began. The calculation leaves out thermal and zero-point expansion."]}, "run_times": {"this_property": ["HSE06 single point with band energies (60 atoms, 8 k-points, bands at 4 k-points): 48 s on 16 vCPUs (Intel Xeon).", "r²SCAN single point, 2 runs (60 atoms): 15 s (18 k-points) and 24 s (64 k-points) on 16 vCPUs (Intel Xeon).", "r²SCAN single point with band energies, 3 runs (60 atoms, 18 k-points): from 15 s (bands at 45 k-points) to 59 s (bands at 87 k-points) on 16 vCPUs, summing to 94 s.", "r²SCAN+SOC single point with band energies (60 atoms, 18 k-points, with a search for the band edges over many further k-points): 32 s on 16 vCPUs (Intel Xeon).", "Together these used 57 vCPU-minutes.", "Of these, the runs added for a study of the band edges with spin–orbit coupling (methods run: r²SCAN, r²SCAN+SOC) used 44 vCPU-minutes.", "A calculation may also rest on runs that weren't added for it."]}}